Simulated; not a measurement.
{"formula": "LiH", "space_group": "Fm-3m", "property": "the gap and the moments in a hybrid functional", "method": {"name": "a hybrid functional, starting from the crystal as relaxed in r²SCAN", "program": "dft", "settings": {"hybrid": "r2SCANh"}, "run_in": "r²SCANh", "as_run": ["The DFT code calculated the crystal as relaxed in r²SCAN, with no atom moved, in r²SCANh, which has 10% exact exchange at every range, with the rest of exchange and correlation from r²SCAN."], "in_general": "Bands and any moments are made self-consistent in the hybrid from the ground state's magnetic order, with atoms held and without spin–orbit coupling. The less a crystal screens, the more exact exchange it needs. In our tests against 125 nonmagnetic solids' measured gaps, HSE06 was mostly nearer where PBE0 gave under 5 eV, which averaged 0.5 too wide. PBE0 was nearer above. Beyond 6.5 eV both fell short. The DFT code gives the levels and the moments, and our own scripts find the band edges among them."}, "notes": ["The DFT code calculated the crystal as relaxed in r²SCAN, with no atom moved, in r²SCANh, which has 10% exact exchange at every range, with the rest of exchange and correlation from r²SCAN."], "structure": {"cell": {"a": 4.006}, "sites": [["Li", "4a", 0, 0, 0], ["H", "4b", 0.5, 0.5, 0.5]], "relaxed_in": "r²SCAN", "starting_structure": "a measured one, of the deuterated compound, from the Crystallography Open Database"}, "values": {"band_gap_by_r²SCANh_in_eV": 4.21}, "notes_on_the_results": {"notes": ["Band gap (r²SCANh): 4.21 eV, direct, at X. r²SCAN's own gap is 3.63 eV, and direct."]}, "run_times": {"this_calculation": ["r²SCANh single point with band energies (2 atoms, 7×7×7 k-mesh, bands at 2 k-points): 6 s on 16 vCPUs (AMD EPYC)."]}}